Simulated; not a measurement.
{"formula": "Zr2Ni3", "space_group": "Fdd2", "property": "electric field gradients and quadrupole couplings", "method": {"name": "r²SCAN", "program": "our DFT code", "known_error": "In our tests on 74 crystals, 83 quadrupole couplings of various elements lay typically 10% from the measured ones, and within 25% four times in five, though small ones can be far off."}, "notes": ["The gradients are for atoms at rest. Vzz is the tensor's principal value of largest size. A coupling is the size of eQVzz/h, for the isotope's tabulated quadrupole moment Q (Stone, IAEA, INDC(NDS)-0833, 2021). A site's number counts its element's sites in the structure's order."], "caution": "Some of these results are doubtful; see the notes after them.", "values": {"sites": {"Zr": {"Vzz_1e21_V_per_m2": -3.27, "asymmetry": 0.72, "isotope": "91Zr", "quadrupole_coupling_size_MHz": 13.9, "highest_NQR_line_MHz": 3.86}, "Ni1": {"Vzz_1e21_V_per_m2": 1.43, "asymmetry": 0.3, "Vzz_axis": "at 58° to its shortest bond (to Ni)", "isotope": "61Ni", "quadrupole_coupling_size_MHz": 5.6, "highest_NQR_line_MHz": 2.84}, "Ni2": {"Vzz_1e21_V_per_m2": 3.7, "asymmetry": 0.9, "Vzz_axis": "at 52° to its shortest bond (to Ni)", "isotope": "61Ni", "quadrupole_coupling_size_MHz": 14.5, "highest_NQR_line_MHz": 8.17}}}, "structure": {"cell": {"a": 8.442, "b": 12.401, "c": 5.746}, "sites": [["Zr", "16b", 0.0693, 0.2051, 0], ["Ni", "8a", 0, 0, 0.1173], ["Ni", "16b", 0.0469, 0.1056, 0.4597]], "relaxed_in": "r²SCAN", "starting_structure": "a calculated one from the Alexandria database"}, "ground_state": {"method": "r²SCAN", "program": "our DFT code", "energy_above_hull_meV_per_atom": 54, "magnetic_order": "none"}, "notes_on_the_results": {"notes": ["By Löwdin's projections, Ni1's d orbitals hold 8.81 electrons, and dxy + dx²−y² − (dxz + dyz)/2 − dz² is −0.03, with z along the axis of Vzz; Ni2's d orbitals hold 8.84 electrons, and dxy + dx²−y² − (dxz + dyz)/2 − dz² is −0.02, with z along the axis of Vzz. These counts move charge from anions to cations, so they compare only between sites with like neighbours, and to about 0.03 electron. A positive imbalance makes Vzz more positive, but uneven p orbitals, which aren't counted, often outweigh it.", "The gradient at Ni1 and Ni2 is less sure than the known error says. In our repeats of gradients over 0.3 × 10²¹ V/m² that passed our other checks, our DFT code's and VASP's sizes differed by over a quarter at 17 of 48 sites of Ni and 12 of 44 of Ir, against 4% of all others.", "At Zr, a coarser mesh of k-points may change the gradient by up to a quarter, or by 0.04 × 10²¹ V/m² where it is small.", "Where the asymmetry is near 1, Vzz's sign and axis say little."]}, "run_times": {"this_property": ["Our DFT code, r²SCAN single point with electric field gradients, 2 runs (10 atoms): 30 s (1,296 k-points) and 52 s (2,700 k-points) on 16 vCPUs (AMD EPYC).", "Our DFT code, r²SCAN single point (10 atoms, 576 k-points): 70 s on 4 vCPUs (AMD EPYC).", "Together these used 27 vCPU-minutes."]}}